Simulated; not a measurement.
{"formula": "La4Mg3Al", "space_group": "R-3m", "property": "optical response and colour of a metal", "method": {"name": "r²SCAN", "program": "dft", "known_error": "In our tests on 21 metals, its reflectance near 633 nm missed the measured one by 4 percentage points in the median, but by 19 to 28 in copper, TiN and AuAl₂, and in an earlier test by 38 in VN."}, "notes": ["The spectrum is that of independent particles, without local fields or spin–orbit coupling. The free electrons' damping isn't calculated, but taken as 0.1 eV. The transitions between bands are smeared by 0.1 eV, and their lifetimes, which would smooth peaks and dips, are left out.", "A reflectance is a flat surface's at normal incidence, and the colour is that of its mirror reflection in daylight. They and ε are means over polarisations. The film is free-standing and has that mean ε, and the sunlight is AM1.5G. The sphere is far smaller than the wavelength, and a value for a range is a mean over photon energy.", "r²SCAN misplaces the f levels of La, so the transitions from or to them are unreliable.", "The lowest plasmon is taken as the first energy at which ε₁ rises through zero with an ε₂ under 2, or under 5 if that zero is sharp. The strongest peak of energy loss can lie far higher."], "structure": {"cell": {"a": 5.552, "c": 27.278}, "sites": [["La", "6c", 0, 0, 0.1285], ["La", "6c", 0, 0, 0.3787], ["Mg", "3a", 0, 0, 0], ["Mg", "6c", 0, 0, 0.2533], ["Al", "3b", 0, 0, 0.5]], "relaxed_in": "r²SCAN", "starting_structure": "a calculated one from the Alexandria database"}, "values": {"unscreened_plasma_energy_of_free_electrons_eV": 2.48, "least_unscreened_plasma_energy_over_polarisations_eV": 2.28, "polarisation_of_plasmon_and_onset": "across c", "lowest_plasmon_eV": 5.0, "interband_onset_eV": null, "reflectance_percent": {"450 nm": 59, "550 nm": 60, "633 nm": 60, "650 nm": 60}, "permittivity_at_633_nm": {"ε1": -5.1, "ε2": 22}, "interband_ε2": {"0.5 eV": 35, "0.75 eV": 24, "1 eV": 35, "1.25 eV": 35, "1.5 eV": 29, "2 eV": 21, "3 eV": 11, "5 eV": 3.5}, "plasmonic_quality_−ε1/ε2_at_633_nm": 0.23, "colour_CIELAB": {"L*": 82, "a*": -1, "b*": 1, "C*": 1}, "sunlight_absorbed_by_an_opaque_piece_percent": 40, "daylight_through_a_10_nm_film_percent": 22, "width_of_hyperbolic_range_eV": 0.0, "absorption_of_a_small_sphere_in_water_um2_per_um3": {"400 to 700 nm": 17, "700 to 1350 nm": 4.5}, "mean_interband_ε2_from_800_to_2500_nm": 31}, "ground_state": {"method": "r²SCAN", "program": "dft", "energy_above_hull_meV_per_atom": 17, "magnetic_order": "none"}, "notes_on_the_results": {"notes": ["The free electrons' plasma energy is 2.48 eV (2.6 across c and 2.3 along c). The plasmon is given for light polarised across c, where the crystal conducts best. That polarisation's ε₁ first rises through zero at 0.65 eV, but with an ε₂ of 27 that is too damped to count as a plasmon. The lowest zero that is sharp, or has little loss, is the plasmon at 5.00 eV. By axis, the lowest plasmons are: 5.00 eV (a zero at 0.65 eV is too damped) across c and 4.93 eV (a zero at 0.66 eV is too damped) along c.", "Up to 8 eV, the mean ε₂ of the transitions between bands has local peaks of 37 at 1.1 eV and 5.9 at 5.5 eV. For light polarised across c, the ε₂ of the transitions between bands is already over 1 at 0.3 eV, the lowest energy that is looked at, so no onset is given. A clear window, in which it stays under 1 just above the plasmon, is looked for only where the plasmon lies under 5 eV.", "Between 0.5 and 5 eV, a small sphere of it in water absorbs with its most prominent peak at 4.60 eV, where its cross-section for each volume is 133 μm² per μm³ and ε is −2.6 + 3.3i for the polarisation that absorbs most. The sphere's plasmon needs ε₁ near −3.5 and a small ε₂.", "From 1.55 eV to 1.69 eV, ε₁ is negative for one polarisation and positive for another, and that is the widest of several such stretches. But to count as hyperbolic it has to be larger in size than ε₂ in both, and no such range is 0.05 eV wide. Within that stretch it comes nearest at 1.64 eV, where ε is −2.4 + 27i across c and 0.29 + 26i along c."]}, "run_times": {"this_property": ["r²SCAN single point with independent-particle optics (8 atoms, 256 k-points, 114 empty bands): 31 min on 4 vCPUs (AMD EPYC)."]}}